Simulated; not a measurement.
{"formula": "Ag8Ga3", "space_group": "C2/m", "property": "electric field gradients and quadrupole couplings", "method": {"name": "r²SCAN", "program": "dft", "known_error": "In our tests on 74 crystals, 83 quadrupole couplings of various elements lay typically 10% from the measured ones, and within 25% four times in five, though small ones can be far off."}, "notes": ["The gradients are for atoms at rest. Vzz is the tensor's principal value of largest size. A coupling is the size of eQVzz/h, for the isotope's tabulated quadrupole moment Q (Stone, IAEA, INDC(NDS)-0833, 2021). A site's number counts its element's sites in the structure's order."], "caution": "Some of these results are doubtful; see the notes after them.", "values": {"sites": {"Ag1": {"Vzz_1e21_V_per_m2": 1.18, "asymmetry": 0.35}, "Ag2": {"Vzz_1e21_V_per_m2": -1.78, "asymmetry": 0.64}, "Ag3": {"Vzz_1e21_V_per_m2": 1.08, "asymmetry": 0.13}, "Ag4": {"Vzz_1e21_V_per_m2": 1.96, "asymmetry": 0.33}, "Ga1": {"Vzz_1e21_V_per_m2": -1.57, "asymmetry": 0.91, "Vzz_axis": "at 65° to its shortest bond (to Ag)", "isotope": "69Ga", "quadrupole_coupling_size_MHz": 6.5, "highest_NQR_line_MHz": 3.67}, "Ga2": {"Vzz_1e21_V_per_m2": 1.55, "asymmetry": 0.77, "Vzz_axis": "along b (towards a neighbouring Ga)", "isotope": "69Ga", "quadrupole_coupling_size_MHz": 6.42, "highest_NQR_line_MHz": 3.51}}}, "structure": {"cell": {"a": 10.365, "b": 3.025, "c": 12.215, "beta": 104.27}, "sites": [["Ag", "4i", 0.1913, 0, 0.2915], ["Ag", "4i", 0.2829, 0, 0.9077], ["Ag", "4i", 0.3714, 0, 0.5254], ["Ag", "4i", 0.4592, 0, 0.1723], ["Ga", "2a", 0, 0, 0], ["Ga", "4i", 0.0813, 0, 0.6537]], "relaxed_in": "r²SCAN", "starting_structure": "a calculated one from the Alexandria database"}, "ground_state": {"method": "r²SCAN", "program": "dft", "energy_above_hull_meV_per_atom": 31, "magnetic_order": "none"}, "notes_on_the_results": {"notes": ["At Ga1, a coarser mesh of k-points changes the gradient by 12%.", "At Ga2, a coarser mesh of k-points changes the gradient by 12%.", "By Löwdin's projections, Ga1's p orbital along the axis of Vzz holds 0.99 electrons, and the two across it 0.87 each on average; Ga2's p orbital along the axis of Vzz holds 0.77 electrons, and the two across it 0.94 each on average. These counts move charge from anions to cations, so they compare only between sites with like neighbours, and to about 0.03 electron. In our tests an imbalance of under 0.2 electron followed the gradient poorly.", "At Ag1, Ag2, Ag3 and Ag4, a coarser mesh of k-points may change the gradient by up to a quarter, or by 0.04 × 10²¹ V/m² where it is small.", "Where the asymmetry is near 1, Vzz's sign and axis say little."]}, "run_times": {"this_property": ["r²SCAN single point with electric field gradients, 2 runs (11 atoms): 17 s (540 k-points) and 33 s (1,152 k-points) on 16 vCPUs (AMD EPYC).", "r²SCAN single point (11 atoms, 500 k-points): 61 s on 16 vCPUs (AMD EPYC).", "Together these used 30 vCPU-minutes."]}}